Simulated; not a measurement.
{"series": "Pt on Mg's site in MgO, at each charge, as a scatterer of heat", "what_changes": "the charge", "about": "These values are gathered from the members' own records, and the series may have further members that aren't given here. A pair of members is compared in the methods that have both. The methods disagree on it if two put it in opposite orders, each by more than any stated margin, and it's otherwise too close to tell if one is within that margin. Signs are counted likewise. A percentage is null where the mean size is within the margin. Agreement between methods doesn't show that they're right.", "quantities": [{"quantity": "the thermal resistivity that 1e20 defects per cm³ add at 300 K, in m K/kW", "methods_and_checks": ["Each value is from VASP's force constants in that method, our T-matrix for one defect, and phono3py's Boltzmann equation, with our own sum over the three lowest branches. HSE06 and PBEsol take part of their force constants from r²SCAN, so the three aren't independent. Scattering by free carriers is left out, and for dopants that give them the measured added resistivity is typically four times r²SCAN's. For other impurities r²SCAN's is typically off by a factor of 1.6, either way. Both missed our pass mark of 1.5. Defects nearly always lower the conductivity, so the tally of signs says little here."], "members": [{"member": "a charge of +2", "r²SCAN": 10.3, "HSE06": 10.4, "PBEsol": 10.7}, {"member": "a charge of 0", "r²SCAN": 8.76, "HSE06": 8.59, "PBEsol": 8.8}], "agreement": {"all methods": {"on_each_member's_sign": {"agree": 2, "disagree": 0}, "on_each_pair's_order": {"agree": 1, "disagree": 0}}, "HSE06 against r²SCAN": {"on_each_member's_sign": {"agree": 2, "disagree": 0}, "on_each_pair's_order": {"agree": 1, "disagree": 0}, "mean_difference": -0.035, "mean_absolute_difference_as_percent_of_the_mean_size": 1.4, "mean_absolute_difference_in_changes_between_members_as_percent_of_their_mean_size": 17.5}, "PBEsol against r²SCAN": {"on_each_member's_sign": {"agree": 2, "disagree": 0}, "on_each_pair's_order": {"agree": 1, "disagree": 0}, "mean_difference": 0.22, "mean_absolute_difference_as_percent_of_the_mean_size": 2.3, "mean_absolute_difference_in_changes_between_members_as_percent_of_their_mean_size": 23.4}}}, {"quantity": "the fall in the conductivity, as a mean over directions, at 300 K with 1e20 defects per cm³, in per cent", "methods_and_checks": ["Each value is from VASP's force constants in that method, our T-matrix for one defect, and phono3py's Boltzmann equation, with our own sum over the three lowest branches. HSE06 and PBEsol take part of their force constants from r²SCAN, so the three aren't independent. Scattering by free carriers is left out, and for dopants that give them the measured added resistivity is typically four times r²SCAN's. For other impurities r²SCAN's is typically off by a factor of 1.6, either way. Both missed our pass mark of 1.5. Defects nearly always lower the conductivity, so the tally of signs says little here."], "members": [{"member": "a charge of +2", "r²SCAN": 34.2, "HSE06": 34.8, "PBEsol": 35.1}, {"member": "a charge of 0", "r²SCAN": 30.6, "HSE06": 30.6, "PBEsol": 30.8}], "agreement": {"margin": 1.0, "all methods": {"on_each_member's_sign": {"agree": 2, "disagree": 0}, "on_each_pair's_order": {"agree": 1, "disagree": 0}}, "HSE06 against r²SCAN": {"on_each_member's_sign": {"agree": 2, "disagree": 0}, "on_each_pair's_order": {"agree": 1, "disagree": 0}, "mean_difference": 0.3, "mean_absolute_difference_as_percent_of_the_mean_size": 0.9, "mean_absolute_difference_in_changes_between_members_as_percent_of_their_mean_size": 16.7}, "PBEsol against r²SCAN": {"on_each_member's_sign": {"agree": 2, "disagree": 0}, "on_each_pair's_order": {"agree": 1, "disagree": 0}, "mean_difference": 0.55, "mean_absolute_difference_as_percent_of_the_mean_size": 1.7, "mean_absolute_difference_in_changes_between_members_as_percent_of_their_mean_size": 19.4}}}, {"quantity": "the guest's mean stiffness against being moved alone, as a change in per cent from that of the atom that it replaces", "methods_and_checks": ["Each value is from VASP's force constants in that method, our T-matrix for one defect, and phono3py's Boltzmann equation, with our own sum over the three lowest branches. HSE06 and PBEsol take part of their force constants from r²SCAN, so the three aren't independent. Scattering by free carriers is left out, and for dopants that give them the measured added resistivity is typically four times r²SCAN's. For other impurities r²SCAN's is typically off by a factor of 1.6, either way. Both missed our pass mark of 1.5."], "members": [{"member": "a charge of +2", "r²SCAN": 256.0, "HSE06": 281.0, "PBEsol": 267.0}, {"member": "a charge of 0", "r²SCAN": 32.0, "HSE06": 37.0, "PBEsol": 29.0}], "agreement": {"margin": 2.0, "all methods": {"on_each_member's_sign": {"agree": 2, "disagree": 0}, "on_each_pair's_order": {"agree": 1, "disagree": 0}}, "HSE06 against r²SCAN": {"on_each_member's_sign": {"agree": 2, "disagree": 0}, "on_each_pair's_order": {"agree": 1, "disagree": 0}, "mean_difference": 15.0, "mean_absolute_difference_as_percent_of_the_mean_size": 10.4, "mean_absolute_difference_in_changes_between_members_as_percent_of_their_mean_size": 8.9}, "PBEsol against r²SCAN": {"on_each_member's_sign": {"agree": 2, "disagree": 0}, "on_each_pair's_order": {"agree": 1, "disagree": 0}, "mean_difference": 4.0, "mean_absolute_difference_as_percent_of_the_mean_size": 4.9, "mean_absolute_difference_in_changes_between_members_as_percent_of_their_mean_size": 6.2}}}]}